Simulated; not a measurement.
{"material": "amorphous SiO₂/largely crystalline HfO₂ with an oxide layer of 50% Rb and 50% Sr, at 10.9×10¹⁴ cations/cm²", "family": "thinner and thicker dipole layers between amorphous silica and largely crystalline hafnia", "design": {"dopant": "Rb", "codopant": "Sr", "share": 50, "cations": 12}, "added_cations_1e14_per_cm2": {"Rb": 5.44, "Sr": 5.44}, "method": "Learned potentials made this structure. NEP89 quenched the two films, and PET-MAD relaxed them, and then, with every mass set to 25 u, melted the middle of the stack at 5000 K, held it at 3200 K for 4.5 ps, cooled it to 1400 K in 9 ps and then to 100 K, and relaxed it. r²SCAN at 500 eV (PAW, Γ point, dipole correction) then relaxed it for up to 12 steps, towards 0.12 eV/Å. Atoms tagged 0 stayed where the potentials put them, and those tagged 2 moved as one body. The undoped stacks' and crystalline oxides' values were calculated beforehand in the DFT code, with the same PAW files. A threshold shift is the vacuum step of a blank, which is the same stack with a layer of HfO₂, less this stack's. The blank's layer has as many cations as this one. What HSE06 adds to the blank is taken from a blank with eight. No cell was tested for whether bonds still join the silica to the hafnia.", "check_against_measurements": "At this dose the method failed its check. With La, Al and Y, mean shifts from the blank were 0.37 V off, where predicting no shift gives 0.29, though the three came out in the measured order. From the stack with no layer, which wasn't the check's zero, they were 0.20 V off. The measured values were interpolated or scaled from other doses, and the other elements and quantities are unchecked at this one. No measured shift was compared for Rb. Measured with Sr alone, in other stacks: the most negative of five caps of unknown dose (Kirsch et al., Applied Physics Letters, 2008), whose shifts were 0.25 to 0.6 V in size (Sivasubramani et al., VLSI Symposium 2007).", "limits": "There is no silicon channel, gate metal or fixed charge, and the layer was put at the interface by hand. The potentials have no explicit long-range electrostatics. PET-MAD's energies favour large dipoles more than r²SCAN's do, so it probably exaggerates differences between layers. The slab's free faces can set its gap. The melt's height is fixed by an assumed volume for each oxide, which the added thickness mostly repeats.", "note": "This is one small glass. Its step scatters from glass to glass by 0.6 to 1.2 V, depending on the layer, so only the mean of many is a prediction. A state's shares are as the DFT code divides it among the atoms, and another division would give other shares.", "zero_of_the_shifts": "The blank only adds HfO₂ to HfO₂, which should shift nothing, yet its vacuum step lies 0.41 ± 0.05 V from that of the stack with no layer, for an unknown cause. So the zero of these shifts is unsure by about that much, and those from the blank were mostly more negative than the measured ones.", "threshold_shift_of_all_cells_V": {"mean": -2.36, "standard_error": 0.113, "cells": 120, "mean_from_the_stack_with_no_layer": -1.944}, "r2SCAN": {"vacuum_step_hafnia_less_silica_eV": 1.732, "slab_gap_eV": 2.087, "highest_filled_state_shares": {"Si": 0.0, "O": 0.95, "Hf": 0.03, "Rb": 0.0, "Sr": 0.02}, "lowest_empty_state_shares": {"Si": 0.22, "O": 0.69, "Hf": 0.0, "Rb": 0.07, "Sr": 0.02}, "threshold_shift_V": -3.419, "largest_force_left_eV_per_angstrom": 0.117, "dopants": {"Rb": {"effective_coordination_number": 5.5, "oxygen_bond_angstrom": 2.981, "share_of_its_oxygens_on_Si": 0.68, "share_of_its_oxygens_on_Hf": 0.39}, "Sr": {"effective_coordination_number": 5.01, "oxygen_bond_angstrom": 2.489, "share_of_its_oxygens_on_Si": 0.36, "share_of_its_oxygens_on_Hf": 0.72}}, "Si_O_Si_bridges": 43, "oxygens_on_one_Si": 10, "O_O_bonds": 0}, "structure_from_the_learned_potentials": {"cell_angstrom": [10.5, 10.5, 31.0], "elements": "Si O Si O O O O O O Si O O O O Si Si O Si O Si O O O O Si O Si Si O O Si O O Si Si Si O O O Si O Si O O O Si Si Si Si O O O O O O O O O O O Si Si O O Si O O Si O O O O Hf O O O O O O O O O O O Hf Hf Hf O Hf O O O O O Hf Hf O O Hf O Hf O O O Hf O O O O Hf Hf O O Hf O O O O Hf Hf O O Hf Hf O O Hf O O Hf O O O Hf Hf O O O Hf O Hf O Hf O Rb O O O O O Rb Sr O Sr O Sr Rb Sr Rb Rb O Sr Rb Sr O", "tags": "111010101100101011100001100001100000100110101101111001101110001000011100111121222112111212221112212122221211222122212111211211122111122112212222111111111111111111111", "positions_angstrom": [[4.804, 9.599, 11.44], [10.471, 0.959, 10.622], [2.078, 8.695, 12.891], [9.895, 1.526, 6.399], [3.452, 2.336, 12.885], [2.95, 8.216, 5.677], [2.154, 8.258, 14.395], [3.954, 6.67, 9.102], [5.592, 3.202, 14.759], [9.859, 2.448, 14.758], [7.539, 0.433, 5.631], [5.524, 9.154, 5.602], [1.509, 7.427, 11.976], [8.316, 4.594, 8.043], [7.713, 9.436, 11.595], [4.426, 3.384, 8.925], [0.608, 1.88, 15.605], [6.986, 5.304, 8.768], [2.123, 2.316, 10.623], [0.412, 2.685, 6.942], [1.203, 8.597, 7.588], [1.874, 0.763, 8.567], [1.94, 2.366, 6.526], [6.365, 6.819, 8.382], [8.239, 6.264, 11.515], [10.326, 4.081, 6.377], [7.068, 9.426, 6.072], [8.041, 10.284, 8.672], [0.317, 2.795, 8.571], [5.259, 8.578, 10.237], [10.359, 0.498, 12.204], [9.375, 7.399, 7.623], [2.1, 6.208, 7.171], [9.219, 7.242, 6.005], [4.06, 9.236, 6.332], [2.875, 1.327, 7.377], [9.724, 4.048, 14.738], [3.12, 4.274, 8.597], [8.546, 5.795, 5.68], [5.132, 4.565, 15.585], [6.24, 9.724, 12.277], [1.636, 7.568, 6.399], [7.97, 7.876, 11.34], [5.764, 4.244, 8.572], [7.413, 5.46, 10.331], [3.573, 2.015, 11.357], [8.265, 1.59, 6.508], [5.077, 7.79, 8.819], [0.612, 6.9, 10.749], [4.571, 3.067, 10.524], [7.623, 10.244, 10.197], [0.289, 7.352, 5.472], [3.415, 0.221, 6.333], [9.862, 6.03, 11.297], [3.633, 8.906, 12.32], [9.588, 9.929, 8.336], [7.7, 5.733, 12.88], [4.248, 0.548, 10.989], [8.957, 10.111, 12.409], [7.849, 1.303, 8.086], [10.303, 8.498, 8.386], [2.657, 5.803, 8.646], [1.522, 5.953, 9.802], [7.112, 9.356, 7.704], [8.732, 4.411, 6.499], [4.313, 8.902, 7.883], [8.168, 8.371, 5.471], [1.02, 1.704, 9.598], [1.126, 10.025, 12.581], [0.038, 8.16, 9.935], [4.19, 2.051, 8.022], [7.878, 3.098, 6.006], [4.727, 0.273, 18.199], [9.72, 4.489, 20.443], [6.27, 6.71, 19.254], [5.396, 5.988, 14.875], [0.798, 4.176, 25.528], [3.895, 3.063, 21.697], [4.3, 4.176, 25.528], [0.799, 9.425, 25.529], [9.551, 1.767, 23.519], [4.494, 0.476, 21.902], [4.933, 8.182, 21.278], [7.8, 9.424, 25.528], [6.782, 2.307, 16.338], [7.719, 8.008, 18.707], [5.9, 6.379, 21.22], [4.301, 9.424, 25.528], [5.897, 2.703, 21.562], [6.05, 9.742, 23.709], [6.048, 1.769, 23.519], [9.551, 9.741, 23.708], [2.349, 2.929, 19.702], [0.111, 8.255, 20.971], [9.582, 6.49, 21.171], [2.549, 8.274, 25.099], [4.296, 6.984, 25.466], [6.25, 9.66, 19.212], [9.551, 3.025, 25.101], [7.765, 5.859, 21.888], [4.3, 5.61, 23.998], [7.802, 4.175, 25.529], [7.802, 6.983, 25.469], [4.301, 1.735, 25.476], [9.51, 9.872, 21.072], [2.549, 4.494, 23.71], [3.276, 0.371, 19.558], [4.102, 5.716, 21.937], [9.551, 4.489, 23.706], [6.05, 3.024, 25.102], [9.551, 8.274, 25.1], [5.809, 4.397, 20.446], [0.8, 6.983, 25.473], [4.301, 0.362, 24.003], [2.544, 7.02, 23.515], [6.15, 1.576, 19.902], [0.801, 1.734, 25.474], [2.642, 5.7, 19.614], [7.79, 0.928, 18.918], [2.601, 1.542, 21.198], [2.552, 1.772, 23.521], [8.999, 9.755, 18.992], [9.674, 2.847, 21.545], [2.55, 3.026, 25.103], [0.915, 5.814, 21.913], [0.82, 0.324, 21.781], [2.435, 4.543, 21.207], [6.051, 4.492, 23.711], [6.051, 7.018, 23.517], [6.06, 9.743, 21.249], [9.424, 1.437, 20.131], [1.137, 3.038, 21.868], [8.111, 2.602, 17.836], [7.801, 0.36, 24.001], [0.799, 5.611, 23.999], [9.126, 6.68, 19.196], [7.758, 3.156, 21.891], [7.8, 1.733, 25.471], [0.801, 0.362, 24.002], [7.868, 7.653, 16.793], [7.802, 5.609, 23.999], [9.553, 7.017, 23.517], [6.05, 8.275, 25.099], [2.551, 9.746, 23.711], [1.259, 4.421, 12.95], [6.298, 4.396, 16.806], [10.185, 1.811, 13.141], [7.852, 8.403, 21.012], [7.77, 0.264, 21.904], [4.79, 2.019, 17.189], [4.888, 5.863, 12.137], [4.2, 4.097, 18.565], [8.331, 1.856, 15.044], [3.82, 7.616, 15.962], [3.848, 9.78, 16.821], [2.514, 7.856, 21.226], [7.183, 2.765, 12.462], [7.921, 5.805, 15.26], [0.613, 4.592, 17.968], [9.108, 9.71, 15.579], [3.604, 4.487, 16.117], [3.195, 1.979, 15.259], [0.967, 0.703, 18.129], [7.717, 4.639, 19.072], [6.854, 0.459, 17.135]]}, "structure_after_r2SCAN": {"cell_angstrom": [10.5, 10.5, 31.0], "elements": "Si O Si O O O O O O Si O O O O Si Si O Si O Si O O O O Si O Si Si O O Si O O Si Si Si O O O Si O Si O O O Si Si Si Si O O O O O O O O O O O Si Si O O Si O O Si O O O O Hf O O O O O O O O O O O Hf Hf Hf O Hf O O O O O Hf Hf O O Hf O Hf O O O Hf O O O O Hf Hf O O Hf O O O O Hf Hf O O Hf Hf O O Hf O O Hf O O O Hf Hf O O O Hf O Hf O Hf O Rb O O O O O Rb Sr O Sr O Sr Rb Sr Rb Rb O Sr Rb Sr O", "tags": "111010101100101011100001100001100000100110101101111001101110001000011100111121222112111212221112212122221211222122212111211211122111122112212222111111111111111111111", "positions_angstrom": [[4.819, 9.581, 11.441], [10.524, 0.867, 10.589], [2.132, 8.562, 12.878], [9.895, 1.526, 6.399], [3.425, 2.239, 12.871], [2.95, 8.216, 5.677], [2.197, 8.018, 14.344], [3.954, 6.67, 9.102], [5.683, 2.749, 14.631], [9.94, 2.156, 14.734], [7.539, 0.433, 5.631], [5.524, 9.154, 5.602], [1.593, 7.337, 11.897], [8.316, 4.594, 8.043], [7.725, 9.381, 11.598], [4.426, 3.384, 8.925], [0.686, 1.539, 15.543], [6.983, 5.304, 8.776], [2.143, 2.318, 10.588], [0.412, 2.685, 6.942], [1.203, 8.597, 7.588], [1.874, 0.763, 8.567], [1.94, 2.366, 6.526], [6.359, 6.813, 8.364], [8.256, 6.202, 11.538], [10.326, 4.081, 6.377], [7.068, 9.426, 6.072], [8.041, 10.284, 8.672], [0.317, 2.795, 8.571], [5.275, 8.57, 10.226], [10.426, 0.375, 12.172], [9.375, 7.399, 7.623], [2.1, 6.208, 7.171], [9.219, 7.242, 6.005], [4.06, 9.236, 6.332], [2.875, 1.327, 7.377], [9.803, 3.758, 14.77], [3.12, 4.274, 8.597], [8.546, 5.795, 5.68], [5.19, 4.093, 15.461], [6.256, 9.712, 12.264], [1.636, 7.568, 6.399], [7.935, 7.807, 11.384], [5.764, 4.244, 8.572], [7.429, 5.452, 10.316], [3.576, 1.976, 11.344], [8.265, 1.59, 6.508], [5.078, 7.786, 8.826], [0.615, 6.853, 10.728], [4.571, 3.037, 10.511], [7.631, 10.183, 10.187], [0.289, 7.352, 5.472], [3.415, 0.221, 6.333], [9.872, 5.998, 11.291], [3.675, 8.863, 12.324], [9.588, 9.929, 8.336], [7.75, 5.586, 12.873], [4.244, 0.507, 10.942], [9.01, 10.017, 12.354], [7.849, 1.303, 8.086], [10.303, 8.498, 8.386], [2.657, 5.803, 8.646], [1.478, 5.916, 9.736], [7.112, 9.356, 7.704], [8.732, 4.411, 6.499], [4.313, 8.902, 7.883], [8.168, 8.371, 5.471], [1.026, 1.696, 9.605], [1.168, 9.877, 12.551], [0.03, 8.127, 9.925], [4.19, 2.051, 8.022], [7.878, 3.098, 6.006], [4.871, -0.215, 18.077], [9.908, 3.906, 20.291], [6.401, 6.137, 19.104], [5.41, 5.544, 14.777], [0.942, 3.554, 25.348], [4.028, 2.488, 21.568], [4.444, 3.554, 25.348], [0.943, 8.803, 25.349], [9.695, 1.145, 23.339], [4.632, -0.11, 21.717], [5.069, 7.592, 21.097], [7.944, 8.802, 25.348], [6.863, 1.846, 16.251], [7.843, 7.459, 18.603], [6.024, 5.79, 21.078], [4.445, 8.803, 25.348], [6.014, 2.112, 21.412], [6.194, 9.12, 23.529], [6.192, 1.147, 23.339], [9.695, 9.12, 23.528], [2.52, 2.361, 19.541], [0.236, 7.673, 20.772], [9.745, 5.9, 21.009], [2.693, 7.652, 24.919], [4.44, 6.363, 25.286], [6.378, 9.118, 19.053], [9.695, 2.403, 24.921], [7.915, 5.268, 21.685], [4.444, 4.988, 23.818], [7.946, 3.554, 25.349], [7.946, 6.361, 25.289], [4.445, 1.113, 25.296], [9.665, 9.303, 20.908], [2.694, 3.872, 23.53], [3.394, -0.223, 19.389], [4.225, 5.135, 21.763], [9.695, 3.867, 23.526], [6.194, 2.403, 24.922], [9.695, 7.652, 24.92], [5.912, 3.823, 20.313], [0.944, 6.361, 25.293], [4.445, -0.259, 23.823], [2.688, 6.398, 23.335], [6.229, 1.035, 19.703], [0.945, 1.112, 25.294], [2.752, 5.16, 19.46], [7.921, 0.404, 18.804], [2.746, 0.959, 21.058], [2.696, 1.15, 23.34], [9.118, 9.212, 18.825], [9.826, 2.266, 21.408], [2.694, 2.405, 24.923], [1.066, 5.235, 21.744], [0.975, -0.275, 21.593], [2.572, 3.964, 21.046], [6.195, 3.87, 23.53], [6.195, 6.396, 23.337], [6.193, 9.144, 21.106], [9.592, 0.883, 19.961], [1.293, 2.448, 21.71], [8.214, 2.096, 17.728], [7.945, -0.262, 23.821], [0.944, 4.99, 23.819], [9.25, 6.102, 19.015], [7.892, 2.578, 21.658], [7.944, 1.111, 25.291], [0.946, -0.26, 23.822], [7.926, 7.292, 16.652], [7.946, 4.987, 23.819], [9.697, 6.396, 23.337], [6.194, 7.653, 24.919], [2.695, 9.124, 23.531], [1.447, 4.371, 13.275], [6.345, 3.945, 16.687], [10.299, 1.692, 13.077], [7.981, 7.843, 20.842], [7.907, -0.297, 21.701], [4.895, 1.551, 17.076], [4.949, 5.735, 12.165], [4.346, 3.627, 18.442], [8.434, 1.513, 14.918], [3.874, 7.182, 15.935], [3.986, 9.347, 16.647], [2.647, 7.286, 21.091], [7.375, 2.634, 12.46], [7.946, 5.433, 15.286], [0.746, 4.064, 17.847], [9.217, 9.339, 15.579], [3.649, 3.988, 15.961], [3.258, 1.538, 15.236], [1.093, 0.21, 18.025], [7.868, 4.06, 19.05], [6.967, -0.006, 16.986]]}, "run_times": ["melt and quench of 2 cells with the learned potential PET-MAD, 64 runs (165 atoms): 2,137 to 5,387 s each on 4 vCPUs (AMD EPYC, Intel Xeon).", "r²SCAN relaxation, 121 runs (165 atoms): 129 to 1,321 s each on 16 vCPUs (AMD EPYC, Intel Xeon).", "HSE06 single point, 4 runs (165 atoms): 450 to 978 s each on 16 vCPUs (AMD EPYC, Intel Xeon)."]}